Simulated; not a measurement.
{"material": "amorphous Sb₅₂Sn₁₂Te₃₆", "nominal_atomic_percent": {"Sb": 52.0, "Sn": 12.0, "Te": 36.0}, "how_its_cells_were_made": "A learned potential (a NEP) cooled 6 melts of about 100 atoms (starting temperature 1200 K) at 0.7 to 6.3 K/ps, under 0.3 GPa, and another, PET-MAD, annealed them. VASP, in r²SCAN+rVV10 without spin, then relaxed each glass's atoms and volume at 0 K. The melts were cooled under a load, which was chosen to bring six trial glasses near their measured densities. So fast a quench leaves more disorder than a real glass has, and the composition may really crystallise or unmix.", "remarks": ["Some of these results are doubtful; see the notes after them."], "cell": "Number 5 of 5. One cell's values scatter about the glass's.", "atoms_in_the_cell": {"Sb": 52, "Sn": 12, "Te": 36}, "structure": {"method": "A learned potential's quench, last relaxed in r²SCAN+rVV10 by our DFT code.", "cubic_cell_side_angstrom": 14.975, "positions_angstrom": {"Sb": [[8.56, 4.7, 8.99], [13.81, 2.04, 6.77], [9.59, 6.63, 10.79], [0.12, 6.57, 5.81], [9.12, 1.8, 6.89], [14.15, 5.87, 3.15], [1.97, 4.14, 3.62], [14.92, 12.55, 2.03], [10.24, 10.26, 0.93], [2.71, 11.15, 1.95], [11.13, 3.45, 8.35], [5.94, 5.51, 2.86], [3.23, 7.28, 0.3], [0.38, 4.35, 7.69], [0.95, 12.15, 8.47], [12.79, 10.04, 6.82], [3.52, 4.8, 11.99], [4.17, 12.94, 0.22], [7.32, 9.67, 9.55], [0.32, 12.82, 4.93], [14.15, 0.62, 10.0], [4.89, 9.2, 1.76], [14.54, 9.71, 9.11], [11.66, 1.87, 10.77], [2.74, 3.44, 6.34], [8.27, 1.88, 3.27], [4.08, 6.14, 6.51], [4.48, 2.95, 2.96], [8.41, 6.58, 6.77], [7.93, 12.04, 12.82], [13.43, 3.85, 11.97], [0.44, 8.03, 1.59], [3.74, 14.78, 3.61], [4.93, 13.34, 7.56], [0.06, 9.81, 5.12], [6.16, 13.7, 2.19], [3.6, 2.42, 0.27], [7.16, 13.27, 9.4], [6.83, 7.55, 11.45], [1.99, 0.16, 1.19], [3.11, 12.11, 4.64], [1.33, 0.69, 5.64], [13.55, 10.0, 2.67], [11.22, 4.92, 13.6], [0.37, 1.75, 3.16], [11.51, 10.52, 11.78], [12.56, 7.13, 7.01], [12.84, 3.17, 4.33], [1.67, 7.77, 8.69], [10.8, 5.43, 5.38], [2.02, 12.54, 11.2], [14.27, 2.23, 14.31]], "Sn": [[8.52, 6.19, 14.91], [3.4, 10.1, 8.11], [11.67, 14.16, 13.81], [11.13, 1.01, 3.44], [3.16, 0.76, 11.99], [8.73, 9.54, 4.57], [5.31, 2.6, 8.89], [8.94, 0.95, 13.38], [3.41, 8.74, 12.59], [10.82, 14.63, 7.87], [8.25, 13.65, 4.84], [14.07, 8.72, 12.29]], "Te": [[4.98, 6.06, 9.82], [3.53, 7.24, 3.97], [5.6, 5.58, 14.8], [12.84, 14.57, 1.6], [12.83, 6.27, 9.63], [6.47, 4.66, 5.8], [9.97, 8.79, 8.94], [7.88, 1.1, 9.36], [5.43, 2.64, 11.87], [1.46, 4.25, 0.01], [9.38, 9.18, 13.09], [7.99, 8.4, 1.94], [10.66, 11.49, 3.57], [1.21, 6.91, 11.4], [8.99, 12.36, 7.37], [3.37, 0.27, 8.99], [7.13, 1.35, 0.73], [12.09, 14.18, 5.39], [12.61, 11.4, 14.3], [10.17, 13.07, 11.26], [11.7, 2.92, 0.53], [1.69, 3.03, 10.68], [5.96, 0.37, 5.91], [5.93, 8.86, 7.23], [13.49, 7.16, 14.68], [5.5, 10.51, 14.22], [13.23, 13.09, 9.05], [6.43, 11.43, 4.2], [14.54, 14.61, 12.63], [8.82, 4.58, 2.56], [11.62, 7.31, 3.39], [6.41, 14.52, 12.56], [8.73, 3.85, 12.63], [4.47, 11.21, 10.58], [1.23, 10.64, 13.26], [8.9, 12.73, 0.43]]}}, "density": {"method": "The volume that VASP's r²SCAN+rVV10 gave after the learned potential's quench.", "known_error": "It was about 4% under the measured density in 32 chalcogenide glasses and films.", "g_per_cm3": 6.11}, "thermal_conductivity": {"method": "Calculated by the harmonic theory of Allen and Feldman, in r²SCAN+rVV10 without spin, by our plane-wave PAW DFT code. That relaxed the cell's atoms again at its volume, to 0.003 eV/Å, and found its force constants by perturbation theory, at 300 eV and Γ. They were interpolated to 4×4×4 wavevectors. The long-ranged forces of the Born charges are left out in this cell, where the filled and empty levels at that k-point, which may be a defect's, lie within 0.5 eV, and the levels there are smeared by 0.05 eV. A mode's diffusivity sums its couplings to the others by the heat flux, and we gave that sum's delta function a Gaussian's standard deviation of 0.28 meV, which is four spacings of the lower half of the modes. The modes have Bose–Einstein statistics, and the structure is frozen at every temperature. Anharmonicity, the long free paths of sound waves, any electrons' heat and a film's interfaces are left out.", "known_error": "It usually reads low, and it failed its check on changes. For about 35 chalcogenide glasses and films at room temperature, it gave a median of about 0.75 of the measured value, and 0.6 to 1.15 for eight in ten. Most bulk selenides read about 0.7, as did Ge₂Sb₂Te₅, the best-measured film, while one laboratory's films and two Te-rich glasses mostly read high. It followed the changes among bulk Ge–Ga–Se glasses, but among like tellurides it did worse than assuming none. Other temperatures are unchecked, and many such glasses soften or crystallise below 600 K.", "at_300_k_w_per_m_k": 0.179, "along_x_y_and_z_at_300_k_w_per_m_k": [0.195, 0.197, 0.144], "by_temperature_w_per_m_k": {"100 K": 0.167, "150 K": 0.174, "200 K": 0.177, "250 K": 0.178, "300 K": 0.179, "400 K": 0.179, "500 K": 0.18, "600 K": 0.18}}, "notes_on_the_results": {"remarks": ["3 of the 6 melts showed Bragg peaks at first, and ended amorphous only when cooled again, faster.", "1 of the 6 melts ended with crystallites or stacked layers, and is left out."]}, "run_times": ["r²SCAN+rVV10 relaxation, perturbation theory and Allen–Feldman sums in our DFT code (100 atoms): 2,910 s on 16 vCPUs (AMD EPYC)."]}